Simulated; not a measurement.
{"material": "amorphous Zr₀.₉Hf₀.₁O₂ on monolayer MoTe₂", "family": "amorphous insulators on monolayer channels", "design": {"channel": "MoTe2", "host": "Zr", "guest": "Hf", "share": 0.1, "nitrogen": 0}, "what": "one periodic stack of amorphous Zr₀.₉Hf₀.₁O₂ and monolayer MoTe₂, with two interfaces", "formula": "Hf5Mo12Zr41H8O96Te24", "method": "A stack is periodic, with one perfect trigonal prismatic sheet of 12 formula units between the two faces of a film of the insulator. The film was melted and quenched alone by the learned potential PET-MAD, with every mass set to 25 u, and four hydrogens on each face, which extra anions balance (two H₂O in an oxide). Restraints kept it within 21 Å, the anions apart, and each hydrogen on an anion near its face. That potential, with D3's dispersion, laid the sheet on the film and set the stack's height. Then r²SCAN+rVV10 relaxed its atoms for up to about eight steps at Γ, and r²SCAN at one other k-point lined up the sheet and the film's middle by the potentials at their atoms. The insulator's edges are medians over 6 cells of the glass alone, which PET-MAD quenched and r²SCAN relaxed. They are from PBE0 with 1/ε∞ of exact exchange, in one snapshot of PET-MAD's zero-point and 300 K vibrations. The sheet is cut from the 2H crystal, as r²SCAN+rVV10 relaxes that. Its edges are the free sheet's in HSE06, each moved as spin–orbit coupling moves r²SCAN's. The code is our DFT code, but for the crystal, the spin–orbit shifts and the glass's ε∞, which are VASP's.", "check_against_measurements": {"summary": "This method failed its check, against 20 barriers for holes by photoemission on MoS₂ and WS₂ of one or more layers. A change of insulator was 1.31 eV off (root mean square), where 0.5 was allowed and predicting no change gives 1.28. The values were 1.0 eV off, and the worst, one each of TiO₂ and ZnO, 2.5 eV. Three changes of channel on silica were 0.95 eV off, against 0.57. Six conduction edges by internal photoemission were from 0.4 eV too low to 1.4 eV too high. These figures are from before hydrogen was tethered to the anions in the melt. The channel's gap, which the barrier for electrons subtracts, is unchecked, as are the density, the permittivity and the bonds.", "properties": {}}, "caveats": ["The barriers rest on the dipoles of the film's faces, which the potential and the assumed amount of hydrogen set, and the standard errors leave that out. The potential feels no long-range field, and nothing keeps a film unpolarised. So a stack's barriers are for the film's middle, between faces whose own can differ by 2 eV. An insulator that is grown on a sheet may meet it quite differently, and its screening of the sheet's gap isn't included.", "A stack has a gap if r²SCAN gives it over 0.3 eV at its one k-point. The others are averaged in, and the mean is unsound if they are the majority.", "By our own rule, a cell is partly crystallised if its cations' strongest Bragg peak is over half a perfect crystal's. Glassy ones have 0.15 to 0.4 of it, and some lie between.", "The hybrid's gaps of these glasses can miss those of real films by about 2 eV either way. Silica's is 9.9 eV against a measured 8.9 (Afanas'ev and Stesmans, 2000).", "The quick quench leaves defects in some films, such as molecules of water, or silicon with under four anions."], "this_stack": {"electron_barrier_ev": 1.62, "hole_barrier_ev": 2.584, "r2scan_gap_at_one_k_point_ev": 1.517}, "mean_of_all_stacks": {"electron_barrier_ev": 1.371, "hole_barrier_ev": 2.832, "percent_with_a_gap": 100.0}, "partly_crystallised": false, "strongest_bragg_peak_of_the_cations": 0.418, "closest_pair_across_without_hydrogen": {"atoms": "Te–O", "angstrom": 3.1}, "hydrogens_on_no_anion": 0, "oxygens_with_two_or_more_hydrogens": 0, "quench_ps": 13.8, "structure_from_learned_potential": {"lattice_angstrom": [[12.271, 0.0, 0.0], [-6.135, 10.627, 0.0], [0.0, 0.0, 25.329]], "sites_fractional": [["Mo", 0.1509, 0.6576, 0.0641], ["Te", 0.8199, 0.3258, 0.9952], ["Te", 0.8213, 0.327, 0.1372], ["Mo", 0.3205, 0.9927, 0.0656], ["Te", 0.9844, 0.6583, 0.9939], ["Te", 0.9872, 0.6599, 0.1364], ["Mo", 0.1541, 0.1611, 0.0659], ["Te", 0.8192, 0.8246, 0.9945], ["Te", 0.8203, 0.8264, 0.1363], ["Mo", 0.3206, 0.4941, 0.0664], ["Te", 0.9883, 0.1607, 0.9944], ["Te", 0.9868, 0.1592, 0.1368], ["Mo", 0.4869, 0.826, 0.0658], ["Te", 0.1539, 0.4914, 0.9942], ["Te", 0.1532, 0.4943, 0.1365], ["Mo", 0.4861, 0.325, 0.0673], ["Te", 0.154, 0.9935, 0.9949], ["Te", 0.1543, 0.9931, 0.1355], ["Mo", 0.6526, 0.6595, 0.0662], ["Te", 0.3213, 0.3275, 0.9958], ["Te", 0.3197, 0.3266, 0.1376], ["Mo", 0.8224, 0.9932, 0.065], ["Te", 0.4863, 0.6597, 0.9949], ["Te", 0.4873, 0.6606, 0.1375], ["Mo", 0.6545, 0.1602, 0.0668], ["Te", 0.3205, 0.8259, 0.9945], ["Te", 0.3156, 0.8233, 0.1346], ["Mo", 0.8195, 0.4928, 0.0662], ["Te", 0.4885, 0.1595, 0.9963], ["Te", 0.4863, 0.157, 0.1381], ["Mo", 0.9861, 0.8253, 0.0652], ["Te", 0.6504, 0.491, 0.9957], ["Te", 0.6533, 0.493, 0.1377], ["Mo", 0.9873, 0.3264, 0.0659], ["Te", 0.6541, 0.9935, 0.9953], ["Te", 0.6572, 0.9938, 0.1359], ["O", 0.7784, 0.4815, 0.58], ["O", 0.6364, 0.9833, 0.5978], ["O", 0.2329, 0.501, 0.4686], ["Zr", 0.7964, 0.0913, 0.4875], ["Zr", 0.481, 0.8795, 0.3038], ["O", 0.4048, 0.3966, 0.7859], ["O", 0.5014, 0.7192, 0.6515], ["O", 0.0409, 0.4338, 0.4134], ["Zr", 0.9246, 0.5106, 0.4222], ["Zr", 0.7164, 0.2162, 0.3505], ["Zr", 0.6912, 0.5913, 0.5777], ["O", 0.0987, 0.5102, 0.5617], ["O", 0.0481, 0.8748, 0.3681], ["O", 0.2641, 0.142, 0.4597], ["Hf", 0.0041, 0.3966, 0.6903], ["Zr", 0.364, 0.4713, 0.5097], ["O", 0.8671, 0.0167, 0.6362], ["O", 0.2631, 0.5423, 0.8471], ["O", 0.1491, 0.7904, 0.6369], ["O", 0.2837, 0.0724, 0.3657], ["O", 0.5791, 0.9056, 0.4968], ["Zr", 0.2163, 0.3218, 0.7323], ["O", 0.5807, 0.4526, 0.6336], ["O", 0.5114, 0.3504, 0.3694], ["Zr", 0.5645, 0.7708, 0.4421], ["O", 0.6583, 0.0466, 0.3125], ["O", 0.6998, 0.9923, 0.7131], ["Zr", 0.8858, 0.8798, 0.599], ["O", 0.6788, 0.696, 0.4532], ["Zr", 0.7114, 0.3642, 0.6502], ["O", 0.0815, 0.9886, 0.5838], ["O", 0.1763, 0.3019, 0.523], ["O", 0.3862, 0.8333, 0.5695], ["O", 0.4322, 0.8789, 0.703], ["Hf", 0.5433, 0.7975, 0.5735], ["Zr", 0.7832, 0.0072, 0.3592], ["O", 0.2506, 0.7345, 0.7857], ["O", 0.4723, 0.6053, 0.3794], ["O", 0.4139, 0.42, 0.4401], ["O", 0.3038, 0.752, 0.3381], ["O", 0.9689, 0.5014, 0.8281], ["O", 0.3719, 0.4896, 0.5876], ["O", 0.3915, 0.0626, 0.6286], ["Zr", 0.2262, 0.5946, 0.3953], ["Zr", 0.1637, 0.133, 0.5256], ["Zr", 0.6757, 0.4708, 0.3147], ["O", 0.0948, 0.6626, 0.3959], ["O", 0.219, 0.454, 0.3502], ["O", 0.0925, 0.7813, 0.2882], ["Hf", 0.3402, 0.5413, 0.655], ["O", 0.32, 0.9317, 0.4247], ["O", 0.8488, 0.9644, 0.5294], ["O", 0.4411, 0.0462, 0.5082], ["O", 0.6169, 0.6315, 0.7278], ["O", 0.6238, 0.2795, 0.2924], ["O", 0.5092, 0.7592, 0.79], ["O", 0.5242, 0.5526, 0.8669], ["Zr", 0.3759, 0.4108, 0.359], ["O", 0.4709, 0.9037, 0.2258], ["Zr", 0.5271, 0.0667, 0.5786], ["O", 0.9835, 0.9092, 0.6852], ["Zr", 0.6103, 0.4862, 0.4406], ["O", 0.7883, 0.8449, 0.325], ["Hf", 0.4148, 0.2628, 0.6262], ["O", 0.4218, 0.2468, 0.8861], ["O", 0.5169, 0.7458, 0.2722], ["O", 0.8961, 0.6751, 0.7743], ["Zr", 0.8238, 0.494, 0.7869], ["O", 0.0371, 0.9859, 0.4669], ["O", 0.1884, 0.7477, 0.5065], ["O", 0.6213, 0.3982, 0.785], ["O", 0.3798, 0.7394, 0.4334], ["O", 0.8062, 0.4133, 0.364], ["Zr", 0.5906, 0.8071, 0.7215], ["O", 0.2025, 0.251, 0.3789], ["Zr", 0.1613, 0.9722, 0.6573], ["O", 0.1559, 0.3821, 0.6667], ["O", 0.5344, 0.5113, 0.2972], ["Zr", 0.2206, 0.8601, 0.3545], ["Zr", 0.4395, 0.1665, 0.3165], ["Zr", 0.4184, 0.5778, 0.8115], ["O", 0.0831, 0.1474, 0.7435], ["O", 0.3768, 0.9801, 0.3029], ["O", 0.258, 0.6491, 0.6458], ["Zr", 0.6005, 0.6937, 0.321], ["Zr", 0.241, 0.7619, 0.7031], ["Zr", 0.1237, 0.061, 0.3971], ["O", 0.7354, 0.4735, 0.8652], ["O", 0.6808, 0.759, 0.5815], ["O", 0.5812, 0.2598, 0.5861], ["O", 0.7693, 0.9363, 0.4352], ["Hf", 0.8154, 0.7161, 0.7166], ["O", 0.7165, 0.5851, 0.3753], ["Zr", 0.5352, 0.4048, 0.8506], ["O", 0.831, 0.3544, 0.7371], ["O", 0.8904, 0.3878, 0.487], ["Zr", 0.8546, 0.8459, 0.4763], ["O", 0.7337, 0.1218, 0.4158], ["O", 0.655, 0.1614, 0.6632], ["Zr", 0.4198, 0.1329, 0.4427], ["O", 0.8575, 0.1187, 0.7886], ["O", 0.5228, 0.264, 0.6932], ["Zr", 0.0483, 0.2799, 0.3786], ["O", 0.5658, 0.4996, 0.5207], ["O", 0.8885, 0.2191, 0.3365], ["O", 0.8194, 0.7095, 0.6384], ["Zr", 0.9068, 0.0348, 0.7175], ["O", 0.8717, 0.3517, 0.6312], ["O", 0.5332, 0.1457, 0.3801], ["O", 0.5742, 0.3, 0.4695], ["O", 0.9914, 0.9325, 0.2503], ["O", 0.3298, 0.2161, 0.5577], ["Zr", 0.5467, 0.4431, 0.721], ["Zr", 0.7226, 0.3534, 0.52], ["Zr", 0.7369, 0.1597, 0.7439], ["O", 0.7823, 0.8541, 0.7409], ["O", 0.0797, 0.3676, 0.7635], ["Zr", 0.9254, 0.7995, 0.3043], ["O", 0.9753, 0.075, 0.366], ["Zr", 0.1295, 0.5357, 0.7989], ["Zr", 0.3656, 0.854, 0.4855], ["O", 0.3459, 0.2646, 0.2907], ["O", 0.0823, 0.5743, 0.7218], ["O", 0.4679, 0.6669, 0.5128], ["O", 0.5916, 0.8475, 0.3657], ["O", 0.7499, 0.5091, 0.7053], ["Zr", 0.8102, 0.1485, 0.6162], ["O", 0.9013, 0.2004, 0.6901], ["O", 0.5677, 0.11, 0.7696], ["O", 0.324, 0.5384, 0.7386], ["Zr", 0.0561, 0.3776, 0.5053], ["O", 0.2524, 0.1537, 0.6674], ["O", 0.974, 0.2103, 0.4526], ["O", 0.8088, 0.6268, 0.2768], ["O", 0.864, 0.7499, 0.5368], ["O", 0.9212, 0.2092, 0.552], ["O", 0.7868, 0.5164, 0.4674], ["O", 0.3765, 0.3888, 0.6809], ["Zr", 0.4527, 0.0566, 0.7077], ["Zr", 0.1853, 0.6917, 0.5795], ["O", 0.2605, 0.9432, 0.7189], ["O", 0.7015, 0.1717, 0.5352], ["H", 0.2596, 0.2155, 0.2795], ["H", 0.4944, 0.8458, 0.2112], ["H", 0.1035, 0.734, 0.2606], ["H", 0.0614, 0.9448, 0.2287], ["H", 0.7891, 0.5085, 0.8955], ["H", 0.3352, 0.7775, 0.7998], ["H", 0.938, 0.1911, 0.7977], ["H", 0.3715, 0.1578, 0.8888]]}, "structure_after_r2scan": {"lattice_angstrom": [[12.271, 0.0, 0.0], [-6.135, 10.627, 0.0], [0.0, 0.0, 25.329]], "sites_fractional": [["Mo", 0.12, 0.611, 0.0569], ["Te", 0.7874, 0.2734, 0.9857], ["Te", 0.7891, 0.276, 0.1306], ["Mo", 0.2935, 0.94, 0.0585], ["Te", 0.9547, 0.608, 0.9857], ["Te", 0.9545, 0.6075, 0.1296], ["Mo", 0.1218, 0.1149, 0.0578], ["Te", 0.7874, 0.7746, 0.9847], ["Te", 0.7872, 0.7742, 0.1305], ["Mo", 0.2942, 0.4419, 0.0581], ["Te", 0.9552, 0.1086, 0.9855], ["Te", 0.9546, 0.1082, 0.1298], ["Mo", 0.4493, 0.7696, 0.0585], ["Te", 0.1217, 0.44, 0.9882], ["Te", 0.1213, 0.4411, 0.1267], ["Mo", 0.4467, 0.2668, 0.0581], ["Te", 0.1215, 0.9415, 0.9893], ["Te", 0.1208, 0.9407, 0.1254], ["Mo", 0.6208, 0.6153, 0.0576], ["Te", 0.2876, 0.2753, 0.9855], ["Te", 0.2876, 0.2747, 0.1305], ["Mo", 0.7948, 0.9407, 0.0575], ["Te", 0.4537, 0.6098, 0.9858], ["Te", 0.4552, 0.6086, 0.1306], ["Mo", 0.6221, 0.1144, 0.059], ["Te", 0.2884, 0.7743, 0.9857], ["Te", 0.284, 0.7707, 0.1295], ["Mo", 0.7937, 0.4406, 0.0577], ["Te", 0.4542, 0.1053, 0.987], ["Te", 0.454, 0.1074, 0.1311], ["Mo", 0.9468, 0.7679, 0.0576], ["Te", 0.6193, 0.44, 0.9906], ["Te", 0.6206, 0.4414, 0.1262], ["Mo", 0.9492, 0.2696, 0.0578], ["Te", 0.6216, 0.9422, 0.9895], ["Te", 0.6249, 0.9422, 0.1265], ["O", 0.7866, 0.4818, 0.5855], ["O", 0.6357, 0.9738, 0.6003], ["O", 0.2375, 0.5249, 0.4723], ["Zr", 0.7951, 0.0968, 0.4868], ["Zr", 0.4822, 0.9011, 0.3034], ["O", 0.3911, 0.3863, 0.776], ["O", 0.5063, 0.7273, 0.6643], ["O", 0.0442, 0.4571, 0.4174], ["Zr", 0.9193, 0.5294, 0.4257], ["Zr", 0.7211, 0.2312, 0.352], ["Zr", 0.7081, 0.5978, 0.5786], ["O", 0.0936, 0.5231, 0.564], ["O", 0.0601, 0.9069, 0.3699], ["O", 0.2718, 0.1647, 0.467], ["Hf", 0.007, 0.3931, 0.6885], ["Zr", 0.3708, 0.4993, 0.5116], ["O", 0.866, 0.0148, 0.6391], ["O", 0.2626, 0.5267, 0.8488], ["O", 0.1545, 0.8085, 0.6359], ["O", 0.2961, 0.0997, 0.3743], ["O", 0.5927, 0.936, 0.4875], ["Zr", 0.2268, 0.3138, 0.7263], ["O", 0.5943, 0.4588, 0.636], ["O", 0.5282, 0.3827, 0.3757], ["Zr", 0.5783, 0.7912, 0.439], ["O", 0.6633, 0.0674, 0.3111], ["O", 0.6997, 0.9841, 0.7204], ["Zr", 0.8907, 0.8846, 0.6014], ["O", 0.6895, 0.7111, 0.4535], ["Zr", 0.7182, 0.3656, 0.6549], ["O", 0.0875, 0.0113, 0.5866], ["O", 0.1881, 0.3328, 0.5285], ["O", 0.3991, 0.8471, 0.5716], ["O", 0.4204, 0.8926, 0.7008], ["Hf", 0.5366, 0.7802, 0.5841], ["Zr", 0.7964, 0.0303, 0.3573], ["O", 0.2601, 0.7308, 0.784], ["O", 0.4961, 0.6343, 0.3777], ["O", 0.4263, 0.4545, 0.4431], ["O", 0.3063, 0.777, 0.3408], ["O", 0.9821, 0.4959, 0.8246], ["O", 0.3938, 0.5631, 0.5875], ["O", 0.3863, 0.0731, 0.6327], ["Zr", 0.226, 0.6206, 0.3995], ["Zr", 0.1647, 0.1578, 0.5299], ["Zr", 0.696, 0.4953, 0.3227], ["O", 0.0909, 0.6834, 0.3993], ["O", 0.2306, 0.485, 0.3553], ["O", 0.1102, 0.8149, 0.2899], ["Hf", 0.3378, 0.5526, 0.6606], ["O", 0.3313, 0.9492, 0.4293], ["O", 0.8406, 0.9643, 0.5312], ["O", 0.4472, 0.0589, 0.5149], ["O", 0.6336, 0.6375, 0.7303], ["O", 0.6312, 0.3038, 0.2976], ["O", 0.5097, 0.741, 0.7967], ["O", 0.526, 0.533, 0.8675], ["Zr", 0.3907, 0.4421, 0.3625], ["O", 0.4429, 0.9126, 0.2277], ["Zr", 0.5271, 0.0611, 0.5863], ["O", 0.99, 0.9129, 0.6846], ["Zr", 0.6201, 0.5019, 0.4475], ["O", 0.7998, 0.8704, 0.3214], ["Hf", 0.4277, 0.2756, 0.6281], ["O", 0.4516, 0.2411, 0.8773], ["O", 0.5197, 0.7696, 0.2685], ["O", 0.9202, 0.6821, 0.7729], ["Zr", 0.8417, 0.4995, 0.7852], ["O", 0.0422, 0.0133, 0.4705], ["O", 0.2076, 0.7554, 0.5057], ["O", 0.6377, 0.4244, 0.7915], ["O", 0.3923, 0.7579, 0.4308], ["O", 0.8197, 0.4231, 0.3657], ["Zr", 0.6071, 0.7991, 0.7321], ["O", 0.2142, 0.2809, 0.3841], ["Zr", 0.1707, 0.9912, 0.6585], ["O", 0.1616, 0.3879, 0.6625], ["O", 0.5579, 0.5388, 0.3021], ["Zr", 0.2285, 0.8873, 0.3592], ["Zr", 0.4497, 0.1948, 0.3235], ["Zr", 0.4147, 0.5558, 0.8143], ["O", 0.085, 0.1446, 0.7435], ["O", 0.3866, 0.0097, 0.3094], ["O", 0.2613, 0.6646, 0.6479], ["Zr", 0.6118, 0.7238, 0.3148], ["Zr", 0.235, 0.7717, 0.7049], ["Zr", 0.1336, 0.0909, 0.4016], ["O", 0.7768, 0.4795, 0.8677], ["O", 0.6847, 0.7591, 0.5885], ["O", 0.5838, 0.2615, 0.5913], ["O", 0.7842, 0.9521, 0.4324], ["Hf", 0.8329, 0.7216, 0.7179], ["O", 0.7616, 0.5902, 0.3894], ["Zr", 0.5822, 0.4133, 0.8655], ["O", 0.826, 0.351, 0.734], ["O", 0.8846, 0.3871, 0.4875], ["Zr", 0.8632, 0.8603, 0.4773], ["O", 0.7437, 0.1364, 0.4159], ["O", 0.6477, 0.1528, 0.6654], ["Zr", 0.423, 0.1458, 0.4498], ["O", 0.8633, 0.1276, 0.7889], ["O", 0.5295, 0.2732, 0.6986], ["Zr", 0.0574, 0.3063, 0.3802], ["O", 0.5672, 0.5172, 0.5264], ["O", 0.895, 0.237, 0.3379], ["O", 0.8316, 0.7134, 0.6395], ["Zr", 0.9101, 0.0379, 0.7206], ["O", 0.8692, 0.3438, 0.6302], ["O", 0.5436, 0.1723, 0.3867], ["O", 0.5757, 0.3132, 0.4767], ["O", 0.0015, 0.9552, 0.2455], ["O", 0.33, 0.2418, 0.5643], ["Zr", 0.553, 0.4483, 0.7236], ["Zr", 0.7242, 0.3527, 0.5261], ["Zr", 0.7335, 0.1551, 0.7436], ["O", 0.8, 0.8567, 0.7479], ["O", 0.0789, 0.3608, 0.7586], ["Zr", 0.944, 0.8319, 0.3035], ["O", 0.9898, 0.1016, 0.3644], ["Zr", 0.1417, 0.5291, 0.795], ["Zr", 0.3879, 0.8715, 0.4872], ["O", 0.3596, 0.2955, 0.2974], ["O", 0.0794, 0.5706, 0.72], ["O", 0.4847, 0.6967, 0.5096], ["O", 0.6038, 0.8705, 0.3623], ["O", 0.7602, 0.5152, 0.7076], ["Zr", 0.8113, 0.1449, 0.6143], ["O", 0.8983, 0.197, 0.6895], ["O", 0.5681, 0.1116, 0.7722], ["O", 0.3153, 0.535, 0.742], ["Zr", 0.0582, 0.3936, 0.506], ["O", 0.2624, 0.1769, 0.6753], ["O", 0.9878, 0.2306, 0.4525], ["O", 0.8209, 0.6552, 0.2846], ["O", 0.8727, 0.7614, 0.5378], ["O", 0.9271, 0.2107, 0.5513], ["O", 0.7873, 0.524, 0.4814], ["O", 0.3919, 0.4113, 0.6744], ["Zr", 0.4471, 0.0649, 0.7129], ["Zr", 0.1917, 0.7053, 0.58], ["O", 0.2527, 0.9528, 0.7231], ["O", 0.7031, 0.1687, 0.5426], ["H", 0.2764, 0.2514, 0.2822], ["H", 0.4675, 0.8582, 0.2103], ["H", 0.1335, 0.7789, 0.2613], ["H", 0.0671, 0.9651, 0.2215], ["H", 0.8409, 0.4969, 0.8937], ["H", 0.3468, 0.7678, 0.7956], ["H", 0.9432, 0.2041, 0.7952], ["H", 0.3866, 0.1566, 0.8704]]}, "definitions": "The barrier for holes is the channel's valence edge less the insulator's, and that for electrons is the insulator's conduction edge less the channel's. By our own rule, the glass's valence edge passes over one filled level for every 20 anions, which in oxides usually puts it 0.2 to 0.7 eV under the highest, and with nitrogen can put it further. Its conduction edge passes over up to as many empty levels that are spread over fewer than ten atoms.", "run_times": ["r²SCAN and HSE06 on the channel in our DFT code, 2 runs (3 to 12 atoms): 17 to 235 s each on 16 vCPUs (AMD EPYC, Intel Xeon).", "melt, quench and vibrations of the glass with PET-MAD, 6 runs (99 atoms): 2,124 to 2,845 s each on 4 vCPUs (AMD EPYC).", "r²SCAN relaxation of the glass in our DFT code, 6 runs (99 atoms): 138 to 307 s each on 16 vCPUs (AMD EPYC).", "levels of the glass in our DFT code, once with HSE06 and twice with dielectric-dependent PBE0, 6 runs (99 atoms): 221 to 571 s each on 16 vCPUs (AMD EPYC, Intel Xeon).", "melt and quench of the film with PET-MAD, 16 runs (150 atoms): 2,402 to 4,695 s each on 4 vCPUs (AMD EPYC).", "relaxation of the sheet on the film with PET-MAD and D3, 16 runs (186 atoms): 472 to 1,298 s each on 4 vCPUs (AMD EPYC).", "r²SCAN+rVV10 relaxation of the stack in our DFT code, 16 runs (186 atoms): 109 to 322 s each on 16 vCPUs (AMD EPYC, Intel Xeon)."]}